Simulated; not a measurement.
{"formula": "Ti3Pt4Bi2Sb2", "space_group": "I-42m", "property": "orbital make-up of the electronic states", "method": {"name": "r²SCAN, with Löwdin's projections of the states", "program": "our DFT code", "known_error": "In our tests on 61 crystals, our DFT code and VASP agreed within 0.05 eV on a centre and 1 point on a share nine times in ten, but another choice of orbitals often changes a share by 10 to 60% of itself, and typically moves a centre by 0.1 eV, or by 0.3 for an early metal's d and 0.7 for a metal's p."}, "notes": ["Our DFT code projects the states on free atoms' orbitals, made orthogonal by Löwdin's method, and our own script averages over energy, so counts and shares are approximate.", "A shell's centre is the mean energy of the middle 80% of its filled states, over all its element's atoms, and its marks are the means around their 10% and 90% points. Its count includes its share of the bonds, so a formally empty shell has one too.", "Energies are from the valence-band top, and states are counted down to −12 eV, or −17 for Ti 3d, Bi 6s, Bi 6p, Sb 5s and Sb 5p. A shell may have gaps between its marks, so its centre is a mean and needn't be a level. Weight in a distant band can pull a mark far out, and the centre too.", "The shares of the highest filled and the lowest empty state are means over any states that are degenerate with them. Those within 0.3 eV can differ, since a flatter band nearby can outweigh that state.", "The rest of the states lies in shells that aren't named, such as most elements' outer s, or in no orbital, as between the atoms. Most metals' empty p shells aren't projected on, so their neighbours' counts and shares take in part of that weight.", "These states are calculated without spin–orbit coupling, which would split Bi 6p, Pt 5d and Sb 5p."], "caution": "The crystal's structure or ground state is in some doubt; see the notes after the results.", "structure": {"cell": {"a": 6.258, "c": 12.417}, "sites": [["Ti", "2a", 0, 0, 0], ["Ti", "4d", 0, 0.5, 0.25], ["Pt", "8i", 0.2304, 0.2304, 0.1356], ["Bi", "4c", 0, 0.5, 0], ["Sb", "4e", 0, 0, 0.2688]], "relaxed_in": "r²SCAN", "starting_structure": "a calculated one from the Open Quantum Materials Database"}, "values": {"filled_shells": {"Ti 3d": {"electrons_per_atom": 2.8, "centre_eV": -2.02, "lower_mark_eV": -5.2, "upper_mark_eV": -0.4}, "Pt 5d": {"electrons_per_atom": 9.0, "centre_eV": -4.03, "lower_mark_eV": -5.4, "upper_mark_eV": -2.4}, "Bi 6s": {"electrons_per_atom": 1.7, "centre_eV": -11.35, "lower_mark_eV": -12.0, "upper_mark_eV": -6.3}, "Bi 6p": {"electrons_per_atom": 3.6, "centre_eV": -3.04, "lower_mark_eV": -5.8, "upper_mark_eV": -0.7}, "Sb 5s": {"electrons_per_atom": 1.6, "centre_eV": -10.02, "lower_mark_eV": -10.9, "upper_mark_eV": -3.7}, "Sb 5p": {"electrons_per_atom": 3.6, "centre_eV": -3.7, "lower_mark_eV": -6.1, "upper_mark_eV": -0.7}}, "shares_within_0.3_eV_of_the_valence_band_top_percent": {"Ti 3d": 58, "Bi 6p": 20, "Pt 5d": 7, "Sb 5p": 6, "the rest": 8}, "shares_within_0.3_eV_of_the_conduction_band_bottom_percent": {"Ti 3d": 79, "Pt 5d": 6, "Sb 5p": 4, "Bi 6s": 3, "Bi 6p": 1, "Sb 5s": 1, "the rest": 5}, "shares_of_the_highest_filled_state_percent": {"Ti 3d": 54, "Bi 6p": 31, "Pt 5d": 6, "the rest": 8}, "shares_of_the_lowest_empty_state_percent": {"Ti 3d": 54, "Pt 5d": 11, "Bi 6s": 10, "Sb 5p": 10, "Sb 5s": 2, "the rest": 13}}, "ground_state": {"method": "r²SCAN", "program": "our DFT code", "energy_above_hull_meV_per_atom": 16, "magnetic_order": "none"}, "notes_on_the_results": {"notes": ["The remaining notes are on the crystal's structure and ground state.", "Without spin–orbit coupling, a narrow gap in r²SCAN of a compound of Sb, Te, Hg or Tl can be too wide as well as too narrow."]}, "run_times": {"this_property": ["Our DFT code, r²SCAN single point with density of states (11 atoms, 6×6×6 k-mesh, 10×10×10 k-mesh for the density of states): 71 s on 16 vCPUs (Intel Xeon)."]}}